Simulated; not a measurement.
{"material": "Im-3m Fe(110) on P6₂22 NbSi₂(0001)", "family": "joints between two conductors", "design": {"substrate": "NbSi2", "film": "Fe", "fit": 1}, "method": "One abrupt interface between two stoichiometric slabs in vacuum, at 0 K, with the film strained to the substrate. Indices are on the axes of each space group's standard setting. Each crystal was relaxed beforehand in r²SCAN+rVV10 in VASP. The learned potential PET-MAD ranked its faces and endings, and with D3 chose the arrangement, and but for magnetic metals and some other magnets set the film's thinning and inner displacements and each slab's far face, which DFT holds as they are. r²SCAN+rVV10 in our DFT code (PAW, 480 eV, dipole correction) relaxed up to 6 Å on each side of the interface, and the same atoms of each slab alone, for up to three pairs of endings. The values are those of the pair with the highest work of separation less the cost of its two cuts, which is the potential's less what the bare slabs gain in DFT.", "check_against_measurements": {"summary": "The works were compared with published values for 30 pairs. The 6 pairs of solid elements, whose values rest on estimated surface energies, were 0.27 J/m² off (root mean square), but the 24 of a metal on a carbide, nitride or boride, mostly measured as liquid drops and then raised by 28% (the median by which the solid metals' calculated surface energies exceed their liquids' measured surface tensions), were 1.3 J/m² too high on average, and their differences hardly beat predicting none (1.15 against 1.26 J/m²). The work functions of 41 faces, nearly all of elements, were 0.31 eV off, and 0.11 eV too low on average. Works between other compounds, and the distance, are unchecked. About a fifth of the library was added after this comparison: most of its magnets, ordered alloys and semimetals, every crystal of over 24 atoms, and those with Pr, Nd or a noble gas.", "properties": {"work of separation": {"bar": "missed, with an error in a change of 1.18 J/m², against a bar of 0.45 and 1.44 for predicting no change", "least_change_taken_as_resolved": "1.45 J/m²"}, "contact potential": {"bar": "missed, with an error in a change of 0.41 eV, against a bar of 0.30 and 0.82 for predicting no change", "least_change_taken_as_resolved": "0.45 eV"}}}, "warnings": ["Nothing tests how far the two crystals would react in time, or whether this interface could be grown. Other faces, endings or oxygen contents can give very different values."], "substrate": {"formula": "NbSi2", "space_group": "P6_222", "lattice_lengths_A": [4.785, 4.785, 6.576], "face": "(0001)", "cells_in_the_ending": 1, "outer_planes_before_relaxing": "NbSi₂, NbSi₂ at 2.2 Å", "on_the_relaxed_bare_face": "each element's outermost atom lies at a depth of 0.0 Å for Si and 0.1 Å for Nb", "bare_work_function_eV": 4.07}, "film": {"formula": "Fe", "space_group": "Im-3m", "lattice_lengths_A": [2.855, 2.855, 2.855], "face": "(110)", "cells_in_the_ending": 1, "outer_planes_before_relaxing": "Fe, Fe at 2.0 Å", "note": "The lattice lengths are the unstrained crystal's, and the bare levels the strained film's.", "bare_work_function_eV": 4.87}, "fit": "10 cells of Fe(110) on 3 of NbSi₂(0001), with [1-13] along [11-20], in 59.5 Å² and 114 atoms; the film is strained by +2.6% and +0.5% in the plane and −1.8% along its normal", "values": {"work_of_separation_J_per_m2": 4.77, "shortest_distance_across_A": 2.38, "contact_potential_eV": 0.81}, "standard_errors": {}, "definitions": {"work_of_separation_J_per_m2": "The energy to part the interface into two relaxed slabs, with the film still strained.", "shortest_distance_across_A": "The shortest distance between an atom of the substrate and one of the film.", "contact_potential_eV": "The film's work function less the substrate's, on the bare faces that join."}, "search": ["the learned potential PET-MAD, with D3's dispersion, relaxed 32 placings, and has a work of separation of 5.98 J/m² for this one", "NbSi₂ ends, before relaxing and in one cell of its face, in NbSi₂, NbSi₂ at 2.2 Å", "the potential has no spin, and was given Cr in place of Fe", "in the search, ferromagnetic Fe kept its bulk's structure throughout"], "other_endings": [], "bonding": "shortest distance across 2.38 Å (Fe–Si, the film's atom first); contacts within 1.17 times their covalent radii and 0.7 Å of both atoms' shortest: Fe–Si 30.3 per nm² at 2.38–2.78 Å, Fe–Nb 13.5 per nm² at 2.56–2.78 Å", "structure": {"cell_A": [[4.785, 0.0, 0.0], [-2.392, 12.431, 0.0], [0.0, 0.0, 36.0]], "symbols": "Nb Si Si Nb Si Si Nb Si Si Nb Si Si Nb Si Si Nb Si Si Nb Si Si Nb Si Si Nb Si Si Nb Si Si Nb Si Si Nb Si Si Nb Si Si Nb Si Si Nb Si Si Nb Si Si Nb Si Si Nb Si Si Fe Fe Fe Fe Fe Fe Fe Fe Fe Fe Fe Fe Fe Fe Fe Fe Fe Fe Fe Fe Fe Fe Fe Fe Fe Fe Fe Fe Fe Fe Fe Fe Fe Fe Fe Fe Fe Fe Fe Fe Fe Fe Fe Fe Fe Fe Fe Fe Fe Fe Fe Fe Fe Fe Fe Fe Fe Fe Fe Fe", "substrate_atoms": 54, "positions_from_the_learned_potential_A": [[0.0, 4.15, 6.59], [2.45, 2.78, 6.53], [-0.06, 1.37, 6.53], [1.19, 2.07, 8.73], [3.53, 3.49, 8.71], [3.64, 0.66, 8.71], [3.59, 2.07, 10.89], [1.25, 3.49, 10.9], [1.15, 0.66, 10.9], [0.01, 4.15, 13.07], [2.41, 2.83, 13.08], [0.01, 1.33, 13.08], [1.24, 2.07, 15.28], [3.58, 3.49, 15.24], [3.65, 0.63, 15.25], [3.73, 2.05, 17.37], [1.4, 3.45, 17.55], [1.28, 0.73, 17.58], [2.39, 8.29, 6.59], [0.05, 6.92, 6.53], [2.33, 5.51, 6.53], [3.58, 6.22, 8.73], [1.14, 7.64, 8.71], [1.25, 4.8, 8.71], [1.2, 6.22, 10.89], [-1.14, 7.63, 10.9], [3.54, 4.8, 10.9], [2.38, 8.29, 13.07], [-0.01, 6.96, 13.08], [2.4, 5.47, 13.08], [3.59, 6.22, 15.28], [1.11, 7.66, 15.24], [1.28, 4.77, 15.24], [1.2, 6.22, 17.33], [-1.39, 7.65, 17.49], [3.78, 4.79, 17.49], [2.39, 0.0, 6.59], [2.45, 11.07, 6.53], [-0.06, 9.66, 6.53], [1.19, 10.36, 8.73], [-1.25, 11.78, 8.71], [-1.15, 8.94, 8.71], [-1.2, 10.36, 10.89], [1.25, 11.78, 10.9], [1.15, 8.94, 10.9], [2.39, 0.0, 13.08], [2.39, 11.11, 13.08], [-0.01, 9.6, 13.08], [1.16, 10.36, 15.28], [-1.25, 11.8, 15.24], [-1.18, 8.94, 15.24], [-1.33, 10.38, 17.37], [1.12, 11.7, 17.58], [1.0, 8.98, 17.55], [2.76, 8.08, 29.47], [1.44, 7.46, 27.49], [2.76, 8.08, 25.5], [1.44, 7.46, 23.52], [2.76, 8.08, 21.54], [1.44, 7.46, 19.55], [-1.55, 10.56, 29.47], [1.92, 9.94, 27.49], [-1.55, 10.56, 25.5], [1.92, 9.94, 23.52], [-1.55, 10.56, 21.54], [1.92, 9.94, 19.55], [0.6, 9.32, 29.47], [-0.71, 8.7, 27.49], [0.6, 9.32, 25.5], [-0.71, 8.7, 23.52], [0.6, 9.32, 21.54], [-0.71, 8.7, 19.55], [3.95, 1.86, 29.47], [2.64, 1.24, 27.49], [3.95, 1.86, 25.5], [2.64, 1.24, 23.52], [3.95, 1.86, 21.54], [2.64, 1.24, 19.55], [1.32, 0.62, 29.47], [-2.39, 12.43, 27.49], [1.32, 0.62, 25.5], [-2.39, 12.43, 23.52], [1.32, 0.62, 21.54], [-2.39, 12.43, 19.55], [1.08, 11.81, 29.47], [-0.23, 11.19, 27.49], [1.08, 11.81, 25.5], [-0.23, 11.19, 23.52], [1.08, 11.81, 21.54], [-0.23, 11.19, 19.55], [-0.35, 4.35, 29.47], [3.12, 3.73, 27.49], [-0.35, 4.35, 25.5], [3.12, 3.73, 23.52], [-0.35, 4.35, 21.54], [3.12, 3.73, 19.55], [1.8, 3.11, 29.47], [0.48, 2.48, 27.49], [1.8, 3.11, 25.5], [0.48, 2.48, 23.52], [1.8, 3.11, 21.54], [0.48, 2.48, 19.55], [0.12, 6.83, 29.47], [-1.19, 6.21, 27.49], [0.12, 6.83, 25.5], [-1.19, 6.21, 23.52], [0.12, 6.83, 21.54], [-1.19, 6.21, 19.55], [2.28, 5.59, 29.47], [0.96, 4.97, 27.49], [2.28, 5.59, 25.5], [0.96, 4.97, 23.52], [2.28, 5.59, 21.54], [0.96, 4.97, 19.55]], "relaxed_positions_A": [[0.0, 4.15, 6.59], [2.45, 2.78, 6.53], [-0.06, 1.37, 6.53], [1.19, 2.07, 8.73], [3.53, 3.49, 8.71], [3.64, 0.66, 8.71], [3.59, 2.07, 10.89], [1.25, 3.49, 10.9], [1.15, 0.66, 10.9], [0.01, 4.15, 13.09], [2.4, 2.82, 13.09], [0.0, 1.33, 13.09], [1.22, 2.07, 15.31], [3.55, 3.48, 15.26], [3.67, 0.65, 15.27], [3.67, 2.05, 17.41], [1.31, 3.45, 17.58], [1.28, 0.71, 17.6], [2.39, 8.29, 6.59], [0.05, 6.92, 6.53], [2.33, 5.51, 6.53], [3.58, 6.22, 8.73], [1.14, 7.64, 8.71], [1.25, 4.8, 8.71], [1.2, 6.22, 10.89], [-1.14, 7.63, 10.9], [3.54, 4.8, 10.9], [2.38, 8.29, 13.09], [-0.01, 6.96, 13.09], [2.4, 5.47, 13.08], [3.59, 6.22, 15.29], [1.1, 7.64, 15.26], [1.29, 4.79, 15.26], [1.2, 6.22, 17.39], [-1.37, 7.66, 17.51], [3.76, 4.77, 17.51], [2.39, 0.0, 6.59], [2.45, 11.07, 6.53], [-0.06, 9.66, 6.53], [1.19, 10.36, 8.73], [-1.25, 11.78, 8.71], [-1.15, 8.94, 8.71], [-1.2, 10.36, 10.89], [1.25, 11.78, 10.9], [1.15, 8.94, 10.9], [2.39, 0.0, 13.09], [2.39, 11.1, 13.09], [-0.01, 9.62, 13.09], [1.17, 10.36, 15.31], [-1.27, 11.78, 15.27], [-1.15, 8.95, 15.26], [-1.28, 10.38, 17.41], [1.11, 11.72, 17.6], [1.08, 8.98, 17.58], [2.76, 8.08, 29.48], [1.44, 7.46, 27.5], [2.76, 8.08, 25.51], [1.44, 7.46, 23.52], [2.81, 8.09, 21.55], [1.57, 7.51, 19.57], [-1.55, 10.56, 29.48], [1.92, 9.94, 27.5], [-1.55, 10.56, 25.51], [1.93, 9.95, 23.53], [-1.52, 10.57, 21.54], [2.0, 9.97, 19.58], [0.6, 9.32, 29.48], [-0.71, 8.7, 27.5], [0.6, 9.32, 25.51], [-0.7, 8.7, 23.53], [0.64, 9.32, 21.54], [-0.57, 8.69, 19.51], [3.95, 1.86, 29.48], [2.64, 1.24, 27.5], [3.95, 1.86, 25.51], [2.63, 1.24, 23.53], [3.92, 1.86, 21.54], [2.57, 1.22, 19.59], [1.32, 0.62, 29.48], [-2.39, 12.43, 27.5], [1.32, 0.62, 25.51], [-2.39, 12.43, 23.54], [1.3, 0.61, 21.55], [-2.39, 12.43, 19.48], [1.08, 11.81, 29.48], [-0.24, 11.19, 27.5], [1.08, 11.81, 25.51], [-0.23, 11.18, 23.53], [1.1, 11.82, 21.55], [-0.18, 11.21, 19.59], [-0.35, 4.35, 29.48], [3.11, 3.73, 27.5], [-0.35, 4.35, 25.51], [3.1, 3.73, 23.53], [-0.41, 4.34, 21.55], [2.97, 3.73, 19.51], [1.8, 3.11, 29.48], [0.48, 2.48, 27.5], [1.8, 3.11, 25.51], [0.47, 2.48, 23.53], [1.76, 3.1, 21.54], [0.4, 2.45, 19.58], [0.12, 6.83, 29.48], [-1.19, 6.21, 27.5], [0.12, 6.83, 25.51], [-1.19, 6.21, 23.51], [0.14, 6.83, 21.52], [-1.19, 6.21, 19.51], [2.28, 5.59, 29.48], [0.96, 4.97, 27.5], [2.28, 5.59, 25.51], [0.96, 4.97, 23.52], [2.26, 5.6, 21.52], [0.83, 4.92, 19.57]], "largest_force_eV_per_A": 0.073}, "run_times": ["structure search with the learned potential PET-MAD and D3 (114 atoms): 113 s on 16 vCPUs (Intel Xeon).", "r²SCAN+rVV10 relaxation of a slab in our DFT code, 3 runs (54 to 114 atoms): 77 to 1,765 s each on 16 vCPUs (AMD EPYC, Intel Xeon).", "r²SCAN+rVV10 single point of a slab in our DFT code (114 atoms): 2,344 s on 60 vCPUs (Intel Xeon).", "r²SCAN+rVV10 single point of a slab in our DFT code, 2 runs (54 to 60 atoms): 65 to 179 s each on 16 vCPUs (AMD EPYC, Intel Xeon)."]}